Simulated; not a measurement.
{"material": "amorphous SiO₂/largely crystalline HfO₂ with an oxide layer of 75% Ce and 25% Tc", "family": "dipole layers between amorphous silica and largely crystalline hafnia", "design": {"dopant": "Ce", "codopant": "Tc", "share": 25}, "added_cations_1e14_per_cm2": {"Ce": 5.44, "Tc": 1.81}, "method": "Learned potentials made this structure. NEP89 quenched the two films, and PET-MAD relaxed them, and then, with every mass set to 25 u, melted the middle of the stack at 5000 K, held it at 3200 K for 4.5 ps, cooled it to 1400 K in 9 ps and then to 100 K, and relaxed it. r²SCAN at 500 eV (PAW, Γ point, dipole correction) then relaxed it for up to 12 steps, towards 0.12 eV/Å. Atoms tagged 0 stayed where the potentials put them, and those tagged 2 moved as one body. The undoped stacks' and crystalline oxides' values were calculated beforehand in the DFT code, with the same PAW files. A threshold shift is the vacuum step of a blank, which is the same stack with a layer of HfO₂, less this stack's. In trials with Tc alone, no chain of bonds joined the silica to the hafnia in 8 of 11 cells. The shift of such a cell is that of two separate faces with the oxide between them, and not of a bonded gate stack.", "check_against_measurements": "This method missed its check: for six elements, differences between mean shifts were 0.32 V off, where 0.25 was allowed and predicting no change gives 0.44. That supports a large change's direction, and not its size. The other quantities are unchecked. No measured shift was compared for Ce. No measured shift was compared for Tc.", "limits": "There is no silicon channel, gate metal or fixed charge, and the layer was put at the interface by hand. The potentials have no explicit long-range electrostatics. PET-MAD's energies favour large dipoles more than r²SCAN's do, so it probably exaggerates differences between layers. The slab's free faces can set its gap. The melt's height is fixed by an assumed volume for each oxide, which the added thickness mostly repeats.", "note": "This is one small glass. Its step scatters from glass to glass by 0.6 to 1.2 V, depending on the layer, so only the mean of many is a prediction. A state's shares are as the DFT code divides it among the atoms, and another division would give other shares.", "zero_of_the_shifts": "The blank only adds HfO₂ to HfO₂, which should shift nothing, yet its vacuum step lies 0.26 ± 0.05 V from that of the stack with no layer, for an unknown cause. So the zero of these shifts is unsure by about that much, and those from the blank were mostly more negative than the measured ones.", "threshold_shift_of_all_cells_V": {"mean": -0.52, "standard_error": 0.061, "cells": 114, "mean_from_the_stack_with_no_layer": -0.253}, "r2SCAN": {"vacuum_step_hafnia_less_silica_eV": -1.385, "slab_gap_eV": 1.791, "highest_filled_state_shares": {"O": 0.95, "Si": 0.0, "Hf": 0.05, "Tc": 0.0, "Ce": 0.0}, "lowest_empty_state_shares": {"O": 0.08, "Si": 0.0, "Hf": 0.0, "Tc": 0.06, "Ce": 0.86}, "threshold_shift_V": 0.501, "largest_force_left_eV_per_angstrom": 0.113, "dopants": {"Ce": {"effective_coordination_number": 5.74, "oxygen_bond_angstrom": 2.259, "share_of_its_oxygens_on_Si": 0.24, "share_of_its_oxygens_on_Hf": 0.55}, "Tc": {"effective_coordination_number": 4.25, "oxygen_bond_angstrom": 1.752, "share_of_its_oxygens_on_Si": 0.0, "share_of_its_oxygens_on_Hf": 0.22}}, "Si_O_Si_bridges": 44, "oxygens_on_one_Si": 8, "O_O_bonds": 0}, "structure_from_the_learned_potentials": {"cell_angstrom": [10.5, 10.5, 30.0], "elements": "O Si O O O O Si O O O Si O O Si O O Si Si Si O O Si O O O Si Si O Si O O O Si O O Si Si O O Si O Si O Si O O O O Si Si O O Si O O Si O O Si O O O O O O O Si O O O Si O O O Hf O O O O O Hf O O Hf O O Hf O O O Hf O O O Hf O O O Hf O Hf O O O O O O O O O O O Hf O O Hf Hf Hf O O Hf O O Hf Hf Hf Hf Hf Hf Hf O O O Hf Hf Hf O O O O O O Hf O O O O O O O O O O Tc O Ce O Ce O O Tc Ce O O Ce O O Ce Ce O O", "tags": "010010001011001101110100101100110100100110001000000100100001011101101111112212221112112212212112212111222112122222112122222121222111111121111212111111111111111111111111111", "positions_angstrom": [[7.891, 5.193, 6.282], [9.402, 1.813, 10.282], [6.822, 0.282, 8.011], [1.609, 0.13, 7.962], [1.724, 2.154, 10.169], [0.536, 1.276, 5.84], [8.693, 3.921, 6.946], [8.406, 7.182, 7.983], [7.047, 1.008, 15.38], [0.491, 7.145, 7.875], [8.896, 4.659, 10.062], [7.858, 1.741, 9.811], [2.058, 3.404, 5.332], [9.74, 7.282, 8.921], [9.69, 6.084, 10.046], [6.768, 8.951, 10.099], [4.563, 2.6, 8.22], [6.028, 0.728, 16.669], [3.98, 4.21, 13.075], [7.42, 4.852, 10.692], [5.439, 8.671, 7.715], [0.256, 9.495, 11.015], [3.94, 5.146, 5.193], [1.858, 6.798, 5.602], [2.604, 4.893, 9.65], [4.308, 0.776, 5.891], [6.024, 5.588, 11.076], [4.478, 8.817, 11.709], [6.03, 9.64, 8.865], [7.02, 7.79, 5.809], [3.128, 7.573, 9.816], [2.952, 3.61, 11.962], [7.302, 1.797, 8.277], [10.057, 8.664, 9.771], [4.41, 7.724, 5.447], [0.564, 7.515, 6.279], [6.106, 8.595, 11.591], [9.622, 7.086, 5.651], [4.414, 2.258, 5.143], [2.779, 3.414, 10.375], [10.266, 8.989, 12.451], [1.221, 1.483, 8.764], [6.127, 2.892, 8.318], [3.434, 6.524, 5.929], [5.364, 4.654, 12.259], [3.928, 3.719, 7.266], [5.436, 10.142, 5.534], [4.317, 1.161, 7.483], [8.194, 6.815, 6.402], [3.628, 3.622, 5.677], [8.135, 2.38, 6.993], [9.496, 7.438, 16.177], [0.884, 2.815, 6.261], [3.536, 6.479, 7.539], [10.122, 1.428, 8.883], [1.424, 10.497, 6.34], [8.848, 4.271, 8.506], [2.868, 0.084, 5.604], [5.616, 8.594, 6.098], [9.628, 3.367, 10.786], [0.703, 9.109, 6.021], [6.375, 7.004, 11.761], [9.796, 9.812, 17.726], [4.475, 9.994, 9.528], [10.112, 3.799, 6.172], [4.092, 2.723, 9.736], [3.564, 6.156, 9.152], [1.507, 2.741, 7.777], [5.05, 5.768, 9.774], [6.958, 9.5, 12.591], [3.459, 9.054, 10.433], [1.912, 9.639, 10.775], [8.599, 8.899, 20.143], [4.501, 3.047, 18.545], [10.108, 0.539, 23.328], [8.361, 9.923, 23.041], [8.418, 0.81, 19.296], [6.609, 9.601, 24.853], [8.359, 7.199, 22.849], [8.356, 1.949, 22.842], [6.72, 10.019, 19.417], [3.236, 3.254, 20.795], [2.097, 9.525, 17.515], [4.857, 8.453, 24.43], [0.276, 4.415, 14.201], [5.984, 3.809, 16.16], [1.357, 8.455, 24.434], [1.357, 4.676, 23.043], [7.931, 1.945, 12.927], [4.857, 9.924, 23.038], [8.357, 3.2, 24.427], [7.238, 8.212, 14.843], [8.358, 4.674, 23.041], [0.4, 1.879, 16.529], [4.094, 3.07, 16.194], [3.109, 1.908, 24.797], [3.112, 7.159, 24.806], [1.263, 0.872, 19.276], [6.608, 5.788, 23.332], [1.56, 7.67, 15.418], [1.374, 2.261, 20.716], [10.148, 6.323, 21.048], [4.855, 4.676, 23.042], [6.604, 7.16, 24.801], [6.607, 1.908, 24.795], [3.118, 5.868, 21.204], [3.252, 4.738, 17.052], [4.854, 7.2, 22.846], [1.084, 8.94, 20.2], [4.855, 1.95, 22.841], [10.104, 1.907, 24.8], [1.357, 9.925, 23.041], [3.107, 0.539, 23.326], [1.354, 7.202, 22.851], [6.286, 8.202, 20.057], [8.38, 2.285, 20.693], [8.359, 8.452, 24.432], [0.562, 9.106, 16.315], [3.106, 9.601, 24.854], [1.354, 1.952, 22.844], [4.856, 3.2, 24.427], [10.109, 9.599, 24.857], [10.105, 7.157, 24.81], [1.565, 7.121, 20.705], [10.107, 5.79, 23.335], [3.161, 4.58, 19.148], [1.356, 3.202, 24.429], [6.609, 0.537, 23.326], [3.106, 5.79, 23.334], [2.823, 9.983, 19.307], [6.587, 0.722, 21.158], [4.6, 3.077, 14.097], [8.623, 3.22, 18.563], [8.195, 7.033, 20.656], [4.895, 6.938, 20.693], [4.799, 1.948, 20.567], [6.607, 4.348, 24.855], [6.618, 5.956, 21.308], [4.754, 0.274, 19.316], [1.446, 3.465, 19.037], [2.164, 3.112, 15.306], [10.107, 4.348, 24.857], [10.11, 10.117, 19.671], [3.105, 4.348, 24.857], [9.024, 2.903, 15.355], [4.937, 5.644, 19.178], [10.077, 0.877, 21.268], [6.936, 6.407, 16.9], [4.5, 1.107, 16.357], [0.4, 1.735, 13.658], [9.835, 10.238, 15.169], [3.426, 8.244, 20.176], [1.644, 6.106, 19.007], [7.932, 6.885, 15.612], [8.25, 5.835, 19.084], [10.223, 4.773, 18.836], [10.065, 3.384, 20.809], [7.011, 3.167, 14.2], [6.515, 9.842, 17.391], [6.684, 1.794, 17.748], [0.386, 2.822, 14.942], [8.854, 1.321, 17.0], [0.214, 4.864, 16.803], [7.966, 5.538, 14.52], [6.556, 4.178, 18.38], [9.944, 0.541, 11.186], [3.284, 5.356, 13.941], [1.799, 5.652, 15.57], [8.73, 10.37, 13.346], [6.546, 3.175, 20.407], [3.042, 0.741, 21.163]]}, "structure_after_r2SCAN": {"cell_angstrom": [10.5, 10.5, 30.0], "elements": "O Si O O O O Si O O O Si O O Si O O Si Si Si O O Si O O O Si Si O Si O O O Si O O Si Si O O Si O Si O Si O O O O Si Si O O Si O O Si O O Si O O O O O O O Si O O O Si O O O Hf O O O O O Hf O O Hf O O Hf O O O Hf O O O Hf O O O Hf O Hf O O O O O O O O O O O Hf O O Hf Hf Hf O O Hf O O Hf Hf Hf Hf Hf Hf Hf O O O Hf Hf Hf O O O O O O Hf O O O O O O O O O O Tc O Ce O Ce O O Tc Ce O O Ce O O Ce Ce O O", "tags": "010010001011001101110100101100110100100110001000000100100001011101101111112212221112112212212112212111222112122222112122222121222111111121111212111111111111111111111111111", "positions_angstrom": [[7.891, 5.193, 6.282], [9.396, 1.791, 10.317], [6.822, 0.282, 8.011], [1.609, 0.13, 7.962], [1.742, 2.149, 10.167], [0.536, 1.276, 5.84], [8.693, 3.921, 6.946], [8.406, 7.182, 7.983], [7.383, 0.737, 15.146], [0.491, 7.145, 7.875], [8.953, 4.66, 10.05], [7.861, 1.741, 9.811], [2.058, 3.404, 5.332], [9.74, 7.282, 8.921], [9.748, 6.083, 10.038], [6.754, 8.946, 10.107], [4.563, 2.6, 8.22], [6.374, 0.471, 16.448], [4.183, 4.048, 13.023], [7.481, 4.894, 10.653], [5.439, 8.671, 7.715], [0.265, 9.468, 10.962], [3.94, 5.146, 5.193], [1.858, 6.798, 5.602], [2.64, 4.876, 9.68], [4.308, 0.776, 5.891], [6.064, 5.575, 11.015], [4.451, 8.803, 11.695], [6.03, 9.64, 8.865], [7.02, 7.79, 5.809], [3.141, 7.554, 9.808], [3.042, 3.54, 11.979], [7.302, 1.797, 8.277], [10.03, 8.684, 9.717], [4.41, 7.724, 5.447], [0.564, 7.515, 6.279], [6.074, 8.575, 11.587], [9.622, 7.086, 5.651], [4.414, 2.258, 5.143], [2.81, 3.389, 10.392], [10.286, 8.868, 12.365], [1.221, 1.483, 8.764], [6.127, 2.892, 8.318], [3.434, 6.524, 5.929], [5.477, 4.557, 12.145], [3.928, 3.719, 7.266], [5.436, 10.142, 5.534], [4.317, 1.161, 7.483], [8.194, 6.815, 6.402], [3.628, 3.622, 5.677], [8.135, 2.38, 6.993], [9.958, 7.142, 16.191], [0.884, 2.815, 6.261], [3.536, 6.479, 7.539], [10.126, 1.428, 8.91], [1.424, 10.497, 6.34], [8.848, 4.271, 8.506], [2.868, 0.084, 5.604], [5.616, 8.594, 6.098], [9.656, 3.36, 10.783], [0.703, 9.109, 6.021], [6.343, 6.983, 11.749], [10.166, 9.545, 17.493], [4.473, 9.99, 9.518], [10.112, 3.799, 6.172], [4.111, 2.7, 9.738], [3.582, 6.141, 9.144], [1.507, 2.741, 7.777], [5.086, 5.763, 9.722], [6.896, 9.465, 12.621], [3.455, 9.041, 10.406], [1.912, 9.625, 10.73], [8.948, 8.511, 19.861], [4.832, 2.71, 18.388], [10.444, 0.144, 23.118], [8.697, 9.528, 22.831], [8.74, 0.459, 19.077], [6.945, 9.206, 24.643], [8.696, 6.804, 22.639], [8.692, 1.555, 22.632], [7.075, 9.646, 19.216], [3.582, 2.866, 20.644], [2.484, 9.207, 17.299], [5.194, 8.058, 24.22], [0.664, 4.309, 14.027], [6.279, 3.633, 15.994], [1.693, 8.06, 24.224], [1.693, 4.282, 22.834], [8.107, 1.851, 12.743], [5.194, 9.529, 22.829], [8.693, 2.806, 24.218], [7.91, 8.132, 14.64], [8.694, 4.279, 22.832], [0.686, 1.658, 16.378], [4.395, 2.815, 16.029], [3.445, 1.513, 24.587], [3.448, 6.764, 24.596], [1.61, 0.513, 19.076], [6.944, 5.393, 23.123], [1.82, 7.495, 15.093], [1.718, 1.881, 20.528], [10.477, 5.948, 20.821], [5.192, 4.281, 22.832], [6.941, 6.765, 24.591], [6.943, 1.514, 24.586], [3.452, 5.487, 20.978], [3.586, 4.442, 16.944], [5.19, 6.806, 22.636], [1.415, 8.576, 19.976], [5.192, 1.555, 22.632], [10.44, 1.512, 24.59], [1.693, 9.53, 22.831], [3.443, 0.144, 23.117], [1.69, 6.808, 22.641], [6.632, 7.836, 19.868], [8.724, 1.905, 20.503], [8.695, 8.058, 24.222], [0.947, 8.951, 16.064], [3.442, 9.206, 24.644], [1.69, 1.557, 22.634], [5.192, 2.806, 24.218], [10.446, 9.204, 24.647], [10.441, 6.762, 24.6], [1.897, 6.767, 20.497], [10.443, 5.396, 23.126], [3.499, 4.233, 19.021], [1.692, 2.808, 24.22], [6.946, 0.142, 23.116], [3.442, 5.396, 23.124], [3.169, 9.622, 19.121], [6.933, 0.325, 20.948], [4.879, 2.873, 13.943], [8.958, 2.884, 18.428], [8.529, 6.665, 20.443], [5.238, 6.587, 20.5], [5.14, 1.576, 20.374], [6.943, 3.954, 24.645], [6.956, 5.578, 21.093], [5.105, -0.085, 19.113], [1.804, 3.119, 18.885], [2.486, 2.867, 15.15], [10.443, 3.953, 24.648], [10.447, 9.761, 19.443], [3.442, 3.954, 24.647], [9.292, 2.736, 15.182], [5.28, 5.307, 18.982], [10.402, 0.488, 21.056], [7.265, 6.39, 16.7], [4.852, 0.854, 16.134], [0.634, 1.646, 13.548], [10.125, 10.076, 14.992], [3.753, 7.869, 19.979], [1.962, 5.762, 18.789], [8.393, 6.749, 15.494], [8.571, 5.485, 18.852], [10.561, 4.401, 18.674], [10.406, 3.004, 20.631], [7.304, 3.042, 14.061], [6.867, 9.597, 17.184], [7.029, 1.574, 17.482], [0.684, 2.749, 14.813], [9.21, 1.072, 16.804], [0.553, 4.428, 16.582], [8.411, 5.376, 14.442], [6.895, 3.856, 18.227], [9.958, 0.486, 11.175], [3.606, 5.176, 13.993], [2.14, 5.512, 15.567], [8.776, 10.181, 13.323], [6.881, 2.792, 20.233], [3.378, 0.348, 20.957]]}, "run_times": ["melt and quench of 2 cells with the learned potential PET-MAD, 64 runs (171 atoms): 2,659 to 7,281 s each on 4 vCPUs (AMD EPYC, Intel Xeon).", "r²SCAN relaxation, 127 runs (171 atoms): 703 to 15,956 s each on 16 vCPUs (AMD EPYC, Intel Xeon).", "HSE06 single point, 4 runs (171 atoms): 905 to 3,491 s each on 16 vCPUs (AMD EPYC, Intel Xeon).", "r²SCAN relaxation, with no result as it passed its time limit: 21,604 s on 16 vCPUs (AMD EPYC)."]}